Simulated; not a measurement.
{"formula": "BaGaN", "space_group": "C2/m", "property": "magnetic ground state among collinear orders", "method": {"name": "r²SCAN", "program": "dft", "known_error": "On metals with no moment on V to Ni or in an f shell in our tests, it told rightly whether a magnet has a net moment or is an antiferromagnet in 4 of 7, gave moments to 7 of 18 that have no magnetic order, and made weak magnets' moments several times too large. Its competing phases and elements may have used any of our builds. Put on one zero, their energies agreed within 0.13 meV per atom in nine of ten, but about one magnetic run in fifty ended in another state."}, "notes": ["The moments are spins alone, and a site's is that within a sphere whose radius is about 0.4 of its atom's shortest bond."], "caution": "Some of these results are doubtful; see the notes after them.", "values": {"magnetic_order": "antiferromagnetic", "kind_of_order_is_decided_in_this_method": true, "net_moment_μB_per_formula_unit": 0.0, "site_moments_μB": {"N": [0.17, -0.17]}, "list_of_orders": [{"order": "the ground state's order (spins opposed in all of the N–N pairs at 3.55 Å and all at 8.26 Å)", "energy_meV_per_magnetic_atom": -21}, {"order": "spins opposed in all of the N–N pairs at 3.55 Å and none at 8.26 Å", "energy_meV_per_magnetic_atom": -19.1}, {"order": "no moments", "energy_meV_per_magnetic_atom": 0}]}, "structure": {"cell": {"a": 7.66, "b": 4.307, "c": 8.79, "beta": 102.98}, "sites": [["Ba", "4i", 0.0803, 0, 0.3043], ["Ga", "4i", 0.3347, 0, 0.9997], ["N", "4i", 0.4205, 0, 0.4646]], "relaxed_in": "r²SCAN", "starting_structure": "a calculated one from the Alexandria database"}, "ground_state": {"method": "r²SCAN", "program": "dft", "energy_above_hull_meV_per_atom": 53}, "notes_on_the_results": {"notes": ["By their coarse meshes of k-points, the list's energies can be several meV off.", "Learned potentials relaxed some other structures of this formula and put them higher, and DFT didn't calculate them, so one may still be lower.", "Spins are parallel out to 1.24 Å, and opposed in all of the N–N pairs at 3.55 Å and in none at 4.31 Å. The spins form alternating (1 0 −1) layers, 3.2 Å apart. Only some starts reach its moments, and DFT often gives such a metal moments that the real one lacks, so this one's may not be real.", "This is the lowest state found from six collinear starts. The list's distances and energies, per N, are from rougher runs with fewer k-points, on the structure relaxed from parallel spins. With the two compared states relaxed and with the full k-points, this state lies 23 meV per N below the state without moments."]}}